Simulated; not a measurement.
{"formula": "Pd4B", "space_group": "I4_1/amd", "property": "electric field gradients and quadrupole couplings", "method": {"name": "r²SCAN", "program": "our DFT code", "known_error": "In our tests on 74 crystals, 83 quadrupole couplings of various elements lay typically 10% from the measured ones, and within 25% four times in five, though small ones can be far off."}, "notes": ["The gradients are for atoms at rest. Vzz is the tensor's principal value of largest size. A coupling is the size of eQVzz/h, for the isotope's tabulated quadrupole moment Q (Stone, IAEA, INDC(NDS)-0833, 2021).", "The gradient at Pd is what is left of large parts that cancel. In our repeats of gradients over 0.3 × 10²¹ V/m² that passed our other checks, our DFT code's and VASP's sizes differed by over a quarter at 3 of 36 sites of Pd and 12 of 55 of Pt."], "caution": "Some of these results are doubtful; see the notes after them.", "values": {"sites": {"Pd": {"Vzz_1e21_V_per_m2": 5.72, "asymmetry": 0.16, "isotope": "105Pd", "quadrupole_coupling_size_MHz": 91.3, "highest_NQR_line_MHz": 27.2}, "B": {"Vzz_1e21_V_per_m2": 0.94, "asymmetry": 0.0, "Vzz_axis": "along c", "isotope": "11B", "quadrupole_coupling_size_MHz": 0.918, "highest_NQR_line_MHz": 0.459}}}, "structure": {"origin_choice": 2, "cell": {"a": 6.91, "c": 5.744}, "sites": [["Pd", "16h", 0, 0.0273, 0.2353], ["B", "4a", 0, 0.75, 0.125]], "relaxed_in": "r²SCAN", "starting_structure": "a calculated one from the Alexandria database"}, "ground_state": {"method": "r²SCAN", "program": "our DFT code", "energy_above_hull_meV_per_atom": 78, "magnetic_order": "none"}, "notes_on_the_results": {"notes": ["By Löwdin's projections, B's p orbital along the axis of Vzz holds 0.75 electrons, and the two across it 0.79 each on average. These counts move charge from anions to cations, so they compare only between sites with like neighbours, and to about 0.03 electron. In our tests an imbalance of under 0.2 electron followed the gradient poorly.", "At Pd, a coarser mesh of k-points may change the gradient by up to a quarter, or by 0.04 × 10²¹ V/m² where it is small.", "The remaining notes are on the crystal's structure and ground state.", "The crystal lies 78 meV per atom above another structure of this formula, one from Alexandria in space group C2/c."]}, "run_times": {"this_property": ["Our DFT code, r²SCAN single point with electric field gradients (10 atoms, 2,916 k-points): 16 s on 16 vCPUs (AMD EPYC).", "Our DFT code, r²SCAN single point with electric field gradients (10 atoms, 11×11×11 k-mesh): 21 s on 4 vCPUs (AMD EPYC).", "Our DFT code, r²SCAN single point (10 atoms, 9×9×9 k-mesh): 21 s on 4 vCPUs (AMD EPYC).", "Together these used 7.1 vCPU-minutes."]}}